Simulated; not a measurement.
{"formula": "Ba2As2O7", "space_group": "P-1", "property": "Bader charges", "method": {"name": "r²SCAN, with Bader's analysis of the density", "program": "our DFT code", "known_error": "In our tests on over 100 crystals, our DFT code's and VASP's mean charges of an element differed by 0.01 e in the median, and by about 0.3 e at most, in perchlorates, where our DFT code's match a calculation with all the electrons."}, "notes": ["Sites are numbered by element in the order of the structure's list, and are given only where an element's atoms differ by 0.05 e or more.", "A Bader charge is not an oxidation state: in a salt it's usually smaller, and in an alloy it also counts how the atoms share the space.", "Our own script averages the atoms' charges, and gives any maximum of the density on a bond between two like atoms of a non-metal or metalloid to those atoms.", "The remaining notes are on the crystal's structure and ground state.", "The gap in r²SCAN is typically 20 to 30% too narrow, by our tests."], "structure": {"cell": {"a": 7.419, "b": 7.428, "c": 13.404, "alpha": 86.84, "beta": 82.93, "gamma": 89.55}, "sites": [["Ba", "2i", 0.1249, 0.1494, 0.3615], ["Ba", "2i", 0.2667, 0.2637, 0.6524], ["Ba", "2i", 0.2848, 0.8294, 0.8606], ["Ba", "2i", 0.3334, 0.5864, 0.1565], ["As", "2i", 0.1936, 0.3408, 0.9135], ["As", "2i", 0.2014, 0.0743, 0.1075], ["As", "2i", 0.2012, 0.6826, 0.4105], ["As", "2i", 0.3995, 0.7323, 0.6044], ["O", "2i", 0.025, 0.0139, 0.1925], ["O", "2i", 0.0237, 0.8156, 0.4474], ["O", "2i", 0.0318, 0.4262, 0.8502], ["O", "2i", 0.0868, 0.2072, 0.019], ["O", "2i", 0.1324, 0.5069, 0.3535], ["O", "2i", 0.2553, 0.8939, 0.6461], ["O", "2i", 0.285, 0.5986, 0.5234], ["O", "2i", 0.3047, 0.9036, 0.0495], ["O", "2i", 0.319, 0.4993, 0.9573], ["O", "2i", 0.3343, 0.2017, 0.846], ["O", "2i", 0.3388, 0.21, 0.1601], ["O", "2i", 0.3619, 0.802, 0.3381], ["O", "2i", 0.4075, 0.1992, 0.4615], ["O", "2i", 0.422, 0.5827, 0.7006]], "relaxed_in": "r²SCAN", "starting_structure": "a calculated one from the Materials Project"}, "values": {"mean_charges_e": {"Ba": 1.68, "As": 2.77, "O": -1.27}, "charges_of_unlike_sites_e": {"O1": -1.28, "O2": -1.3, "O3": -1.26, "O4": -1.25, "O5": -1.27, "O6": -1.28, "O7": -1.25, "O8": -1.26, "O9": -1.29, "O10": -1.29, "O11": -1.29, "O12": -1.27, "O13": -1.25, "O14": -1.28}, "mean_basin_volumes_Å3": {"Ba": 24.5, "As": 8.1, "O": 16.8}}, "ground_state": {"method": "r²SCAN", "program": "our DFT code", "energy_above_hull_meV_per_atom": 0, "magnetic_order": "none"}, "run_times": {"this_property": ["Our DFT code, r²SCAN single point with Bader charges (44 atoms, 60 k-points): 44 s on 16 vCPUs (AMD EPYC)."]}}